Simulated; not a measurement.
{"material": "amorphous SiO₂ on 3C-SiC", "family": "amorphous insulators on silicon, germanium and other cubic channels", "design": {"channel": "3C-SiC", "host": "Si", "guest": null, "share": 0.5, "nitrogen": 0}, "what": "one periodic stack of amorphous SiO₂ and 3C-SiC(001), with two interfaces", "formula": "C60O82Si101", "method": "A stack is periodic, with two abrupt interfaces on 3C-SiC(001), and has no native oxide, interlayer, hydrogen or fixed charge. Both of the channel's faces end in Si. The insulator has just enough extra anions to take the electrons of the faces' cut bonds. The insulator was melted and quenched between the faces by the learned potential PET-MAD, with every mass set to 25 u, under restraints that keep the channel whole, its back bonds free of anions, the anions apart and the film unpolarised. Then r²SCAN relaxed it for up to about eight steps at one k-point, with the channel's inner planes held, and lined up the two sides by the potentials at their atoms. The insulator's edges are medians over 6 cells of the glass alone, which PET-MAD quenched and r²SCAN relaxed. They are from PBE0 with 1/ε∞ of exact exchange, in one snapshot of PET-MAD's zero-point and 300 K vibrations. The channel's edges are HSE06's at r²SCAN's lattice, with the valence edge raised as spin–orbit coupling raises r²SCAN's. The code is our DFT code, but for the channel's lattice and spin–orbit shift and the glass's ε∞, which are VASP's.", "check_against_measurements": {"summary": "This method failed its check, against internal photoemission from one group on 12 channels and photoemission from seven groups on silicon. Between channels, a change in the insulator's conduction edge over the channel's valence edge was 0.68 eV off (root mean square), where 0.5 was allowed and predicting no change gives 0.70. A change of insulator was 0.69 eV off for electrons, against 0.64, and 0.87 for holes, against 0.92. Without silica, both were about twice as far off as predicting no change. Against internal photoemission, the conduction edges of insulators other than silica lay 0.5 eV too low on silicon, on average, and 0.5 eV too high on germanium. Barriers for holes were 0.7 eV too high on average, and Al₂O₃'s and HfO₂'s on silicon 0.9 to 2.3 eV too high. Nine of the alloy channels weren't compared, SiGe among them. The channel's gap, which the barrier for electrons subtracts, is unchecked, as are the density, the permittivity and the bonds.", "properties": {}}, "caveats": ["The potential feels no long-range field, and it sets where the ions near the interface end up, and so the interface's dipole. Melting eight pairs again in r²SCAN moved their mean barriers by up to 0.7 eV, and the standard errors leave that out.", "A stack has a gap if r²SCAN gives it over 0.3 eV at its one k-point. The others are averaged in, and the mean is unsound if they are the majority.", "By our own rule, a cell is partly crystallised if its cations' strongest Bragg peak is over half a perfect crystal's. Glassy ones have 0.15 to 0.4 of it, and some lie between.", "The hybrid's gaps of these glasses can miss those of real films by about 2 eV either way. Silica's is 9.9 eV against a measured 8.9 (Afanas'ev and Stesmans, 2000)."], "against_photoemission": "In this design's mean, the insulator's conduction edge over the channel's valence edge is 0.31 eV below one group's measured value, and the barrier for holes is 1.24 eV above what follows from that group's gap of the insulator.", "this_stack": {"electron_barrier_ev": 3.753, "hole_barrier_ev": 3.855, "r2scan_gap_at_one_k_point_ev": 2.627}, "mean_of_all_stacks": {"electron_barrier_ev": 3.473, "hole_barrier_ev": 4.136, "percent_with_a_gap": 100.0}, "partly_crystallised": false, "strongest_bragg_peak_of_the_cations": 0.358, "mean_atom_of_the_channel_faces": {"bonds_to_insulator_anions": 2.05, "bonds_to_insulator_cations": 0.0, "bonds_along_the_face": 0.0, "share_with_under_four_bonds": 0.0}, "largest_force_left_ev_angstrom": 0.041, "quench_ps": 13.8, "structure_from_learned_potential": {"lattice_angstrom": [[8.708, 4.354, 0.0], [-4.354, 8.708, 0.0], [0.0, 0.0, 31.221]], "sites_fractional": [["Si", 0.0197, 0.0292, 0.4236], ["Si", 0.3092, 0.1037, 0.4153], ["Si", 0.1913, 0.4024, 0.4157], ["Si", 0.5018, 0.4792, 0.4294], ["Si", 0.3833, 0.7919, 0.4151], ["Si", 0.6943, 0.8816, 0.4161], ["Si", 0.6021, 0.2, 0.4194], ["Si", 0.8998, 0.3021, 0.4167], ["Si", 0.8001, 0.5974, 0.4155], ["Si", 0.0938, 0.6995, 0.4163], ["C", 0.2502, 0.2517, 0.3825], ["C", 0.3505, 0.9486, 0.3826], ["C", 0.4499, 0.6434, 0.386], ["C", 0.5499, 0.3478, 0.3854], ["C", 0.6561, 0.0447, 0.3862], ["C", 0.7474, 0.7449, 0.3808], ["C", 0.8484, 0.4483, 0.3822], ["C", 0.9537, 0.1536, 0.3831], ["C", 0.0436, 0.8601, 0.3872], ["C", 0.1444, 0.5525, 0.3815], ["Si", 0.1015, 0.201, 0.3478], ["Si", 0.1967, 0.9013, 0.3489], ["Si", 0.3006, 0.598, 0.3493], ["Si", 0.4016, 0.3022, 0.349], ["Si", 0.5021, 0.9985, 0.3485], ["Si", 0.5945, 0.6952, 0.3486], ["Si", 0.6966, 0.3992, 0.349], ["Si", 0.8033, 0.0988, 0.3492], ["Si", 0.8996, 0.8034, 0.3489], ["Si", 0.9976, 0.4998, 0.3476], ["C", 0.15, 0.05, 0.3138], ["C", 0.45, 0.15, 0.3138], ["C", 0.35, 0.45, 0.3138], ["C", 0.65, 0.55, 0.3138], ["C", 0.55, 0.85, 0.3138], ["C", 0.85, 0.95, 0.3138], ["C", 0.75, 0.25, 0.3138], ["C", 0.05, 0.35, 0.3138], ["C", 0.95, 0.65, 0.3138], ["C", 0.25, 0.75, 0.3138], ["Si", 0.0, 0.0, 0.2789], ["Si", 0.3, 0.1, 0.2789], ["Si", 0.2, 0.4, 0.2789], ["Si", 0.5, 0.5, 0.2789], ["Si", 0.4, 0.8, 0.2789], ["Si", 0.7, 0.9, 0.2789], ["Si", 0.6, 0.2, 0.2789], ["Si", 0.9, 0.3, 0.2789], ["Si", 0.8, 0.6, 0.2789], ["Si", 0.1, 0.7, 0.2789], ["C", 0.25, 0.25, 0.2441], ["C", 0.35, 0.95, 0.2441], ["C", 0.45, 0.65, 0.2441], ["C", 0.55, 0.35, 0.2441], ["C", 0.65, 0.05, 0.2441], ["C", 0.75, 0.75, 0.2441], ["C", 0.85, 0.45, 0.2441], ["C", 0.95, 0.15, 0.2441], ["C", 0.05, 0.85, 0.2441], ["C", 0.15, 0.55, 0.2441], ["Si", 0.1, 0.2, 0.2092], ["Si", 0.2, 0.9, 0.2092], ["Si", 0.3, 0.6, 0.2092], ["Si", 0.4, 0.3, 0.2092], ["Si", 0.5, 1.0, 0.2092], ["Si", 0.6, 0.7, 0.2092], ["Si", 0.7, 0.4, 0.2092], ["Si", 0.8, 0.1, 0.2092], ["Si", 0.9, 0.8, 0.2092], ["Si", 1.0, 0.5, 0.2092], ["C", 0.15, 0.05, 0.1743], ["C", 0.45, 0.15, 0.1743], ["C", 0.35, 0.45, 0.1743], ["C", 0.65, 0.55, 0.1743], ["C", 0.55, 0.85, 0.1743], ["C", 0.85, 0.95, 0.1743], ["C", 0.75, 0.25, 0.1743], ["C", 0.05, 0.35, 0.1743], ["C", 0.95, 0.65, 0.1743], ["C", 0.25, 0.75, 0.1743], ["Si", 0.0, 0.0, 0.1395], ["Si", 0.3, 0.1, 0.1395], ["Si", 0.2, 0.4, 0.1395], ["Si", 0.5, 0.5, 0.1395], ["Si", 0.4, 0.8, 0.1395], ["Si", 0.7, 0.9, 0.1395], ["Si", 0.6, 0.2, 0.1395], ["Si", 0.9, 0.3, 0.1395], ["Si", 0.8, 0.6, 0.1395], ["Si", 0.1, 0.7, 0.1395], ["C", 0.25, 0.25, 0.1046], ["C", 0.35, 0.95, 0.1046], ["C", 0.45, 0.65, 0.1046], ["C", 0.55, 0.35, 0.1046], ["C", 0.65, 0.05, 0.1046], ["C", 0.75, 0.75, 0.1046], ["C", 0.85, 0.45, 0.1046], ["C", 0.95, 0.15, 0.1046], ["C", 0.05, 0.85, 0.1046], ["C", 0.15, 0.55, 0.1046], ["Si", 0.0988, 0.1982, 0.0692], ["Si", 0.2013, 0.898, 0.0704], ["Si", 0.2998, 0.5996, 0.07], ["Si", 0.3992, 0.3016, 0.0701], ["Si", 0.4977, 0.0034, 0.0707], ["Si", 0.5999, 0.703, 0.0696], ["Si", 0.7034, 0.4032, 0.0684], ["Si", 0.8002, 0.1011, 0.071], ["Si", 0.8993, 0.7999, 0.0706], ["Si", 0.9953, 0.4978, 0.0679], ["C", 0.1519, 0.0457, 0.0357], ["C", 0.4481, 0.1528, 0.0355], ["C", 0.3488, 0.4505, 0.0348], ["C", 0.6542, 0.5565, 0.0317], ["C", 0.5465, 0.8559, 0.0362], ["C", 0.8499, 0.9513, 0.0369], ["C", 0.7507, 0.2486, 0.0351], ["C", 0.0425, 0.3448, 0.0312], ["C", 0.9461, 0.652, 0.0336], ["C", 0.2502, 0.7485, 0.0352], ["Si", 0.0053, 0.9822, 0.0029], ["Si", 0.2997, 0.0994, 0.0014], ["Si", 0.1994, 0.3966, 0.0005], ["Si", 0.4979, 0.5046, 0.0008], ["Si", 0.3992, 0.8026, 0.0014], ["Si", 0.6925, 0.922, 0.004], ["Si", 0.596, 0.2085, 0.0021], ["Si", 0.8986, 0.2615, 0.9965], ["Si", 0.7928, 0.6415, 0.9965], ["Si", 0.102, 0.6939, 0.0012], ["O", 0.5367, 0.8514, 0.4437], ["Si", 0.7832, 0.2961, 0.9031], ["O", 0.7466, 0.4517, 0.8874], ["O", 0.4525, 0.1427, 0.4409], ["Si", 0.1889, 0.9556, 0.8534], ["O", 0.8235, 0.3181, 0.9534], ["O", 0.1509, 0.5467, 0.9772], ["Si", 0.4931, 0.1621, 0.5945], ["O", 0.1926, 0.3712, 0.7977], ["O", 0.8593, 0.9595, 0.5327], ["O", 0.9424, 0.8598, 0.6718], ["O", 0.3595, 0.4649, 0.6829], ["Si", 0.0671, 0.9596, 0.6843], ["O", 0.6595, 0.5608, 0.4418], ["O", 0.7354, 0.788, 0.9764], ["O", 0.4859, 0.419, 0.757], ["O", 0.4775, 0.206, 0.5443], ["Si", 0.6839, 0.7068, 0.8284], ["O", 0.2615, 0.5797, 0.7518], ["O", 0.0459, 0.3521, 0.4408], ["O", 0.701, 0.7997, 0.6396], ["O", 0.9601, 0.1177, 0.9757], ["Si", 0.3168, 0.907, 0.6251], ["Si", 0.9428, 0.1225, 0.844], ["O", 0.4219, 0.8039, 0.6515], ["O", 0.7539, 0.432, 0.7463], ["O", 0.4975, 0.6676, 0.73], ["Si", 0.0032, 0.2432, 0.6571], ["O", 0.2882, 0.6395, 0.5307], ["O", 0.6544, 0.1155, 0.6004], ["O", 0.9498, 0.6409, 0.4392], ["Si", 0.4009, 0.5296, 0.7287], ["O", 0.0097, 0.1139, 0.6895], ["O", 0.666, 0.7965, 0.7835], ["O", 0.9364, 0.6829, 0.6102], ["Si", 0.5527, 0.7348, 0.6263], ["O", 0.93, 0.1895, 0.6128], ["O", 0.8438, 0.5875, 0.9501], ["O", 0.2853, 0.3785, 0.526], ["O", 0.449, 0.6542, 0.977], ["Si", 0.3036, 0.3829, 0.641], ["O", 0.3503, 0.9511, 0.9777], ["O", 0.2004, 0.9101, 0.8028], ["O", 0.918, 0.2482, 0.8777], ["O", 0.2492, 0.8309, 0.5839], ["O", 0.057, 0.6108, 0.8058], ["Si", 0.6479, 0.49, 0.5867], ["Si", 0.2574, 0.967, 0.758], ["O", 0.8975, 0.3541, 0.6768], ["Si", 0.6324, 0.419, 0.7817], ["O", 0.2496, 0.1345, 0.7582], ["Si", 0.8537, 0.5693, 0.8993], ["Si", 0.8125, 0.091, 0.5039], ["O", 0.2504, 0.2476, 0.9769], ["O", 0.8385, 0.6148, 0.6877], ["O", 0.2737, 0.4944, 0.6034], ["O", 0.6458, 0.551, 0.8144], ["Si", 0.8737, 0.4715, 0.7123], ["O", 0.055, 0.5069, 0.5556], ["Si", 0.7847, 0.2152, 0.5891], ["Si", 0.3607, 0.7731, 0.5505], ["O", 0.0143, 0.1776, 0.8007], ["Si", 0.5595, 0.905, 0.4958], ["O", 0.7921, 0.0644, 0.8308], ["Si", 0.1808, 0.2047, 0.8009], ["Si", 0.2223, 0.5038, 0.554], ["O", 0.1579, 0.3039, 0.6498], ["Si", 0.0363, 0.6704, 0.8523], ["O", 0.0324, 0.0087, 0.8682], ["O", 0.5462, 0.3547, 0.9774], ["O", 0.7222, 0.3578, 0.6061], ["O", 0.8061, 0.8603, 0.4551], ["O", 0.1269, 0.7892, 0.8688], ["O", 0.3271, 0.4594, 0.4395], ["O", 0.8402, 0.6885, 0.8567], ["O", 0.1745, 0.0584, 0.4433], ["O", 0.5235, 0.3806, 0.4758], ["O", 0.0148, 0.5513, 0.8884], ["Si", 0.8215, 0.8205, 0.5071], ["O", 0.3383, 0.915, 0.8787], ["O", 0.5241, 0.4639, 0.5542], ["O", 0.5872, 0.5711, 0.6283], ["O", 0.6352, 0.2763, 0.8086], ["O", 0.4264, 0.2798, 0.6255], ["O", 0.0522, 0.8398, 0.9769], ["O", 0.6601, 0.7895, 0.5158], ["O", 0.6481, 0.0474, 0.4915], ["Si", 0.1318, 0.5045, 0.7733], ["O", 0.4162, 0.9215, 0.7453], ["O", 0.4269, 0.7725, 0.811], ["O", 0.9296, 0.0825, 0.4659], ["O", 0.0181, 0.4762, 0.7375], ["O", 0.9349, 0.7134, 0.5218], ["O", 0.5303, 0.0269, 0.8334], ["O", 0.2405, 0.7497, 0.4412], ["O", 0.1893, 0.9698, 0.6495], ["O", 0.2403, 0.1298, 0.8431], ["O", 0.4066, 0.8874, 0.514], ["Si", 0.6471, 0.1418, 0.8393], ["O", 0.8113, 0.2184, 0.5368], ["Si", 0.4696, 0.8789, 0.8501], ["Si", 0.928, 0.6117, 0.5633], ["Si", 0.5027, 0.7918, 0.7647], ["O", 0.1446, 0.9018, 0.7257], ["O", 0.6551, 0.1992, 0.8894], ["O", 0.5019, 0.7504, 0.5769], ["O", 0.4098, 0.0259, 0.6051], ["Si", 0.8525, 0.7367, 0.6523], ["O", 0.6461, 0.0633, 0.9776], ["Si", 0.4523, 0.3554, 0.5217], ["O", 0.6018, 0.7854, 0.8674], ["O", 0.7721, 0.558, 0.5597], ["O", 0.7521, 0.2541, 0.4422]]}, "structure_after_r2scan": {"lattice_angstrom": [[8.708, 4.354, 0.0], [-4.354, 8.708, 0.0], [0.0, 0.0, 31.221]], "sites_fractional": [["Si", 0.0217, 0.029, 0.4231], ["Si", 0.3109, 0.1038, 0.4151], ["Si", 0.1936, 0.4019, 0.4156], ["Si", 0.504, 0.4779, 0.4289], ["Si", 0.3849, 0.7918, 0.4149], ["Si", 0.6986, 0.882, 0.4157], ["Si", 0.6041, 0.1996, 0.419], ["Si", 0.9018, 0.3021, 0.4164], ["Si", 0.8014, 0.597, 0.4152], ["Si", 0.0955, 0.6995, 0.4161], ["C", 0.2514, 0.2515, 0.3824], ["C", 0.3523, 0.9484, 0.3827], ["C", 0.4511, 0.6439, 0.3859], ["C", 0.5511, 0.347, 0.3851], ["C", 0.6579, 0.0441, 0.3861], ["C", 0.7489, 0.7446, 0.3807], ["C", 0.8498, 0.4483, 0.3821], ["C", 0.9546, 0.1532, 0.3829], ["C", 0.0452, 0.8602, 0.3871], ["C", 0.146, 0.5522, 0.3817], ["Si", 0.1023, 0.2011, 0.3479], ["Si", 0.1978, 0.9016, 0.349], ["Si", 0.3013, 0.5984, 0.3494], ["Si", 0.4024, 0.3021, 0.3491], ["Si", 0.5032, 0.9983, 0.3486], ["Si", 0.5956, 0.6958, 0.3486], ["Si", 0.6976, 0.3993, 0.3491], ["Si", 0.8042, 0.099, 0.3492], ["Si", 0.9006, 0.8032, 0.3489], ["Si", 0.9987, 0.5001, 0.3477], ["C", 0.15, 0.05, 0.3138], ["C", 0.45, 0.15, 0.3138], ["C", 0.35, 0.45, 0.3138], ["C", 0.65, 0.55, 0.3138], ["C", 0.55, 0.85, 0.3138], ["C", 0.85, 0.95, 0.3138], ["C", 0.75, 0.25, 0.3138], ["C", 0.05, 0.35, 0.3138], ["C", 0.95, 0.65, 0.3138], ["C", 0.25, 0.75, 0.3138], ["Si", 0.0, 0.0, 0.2789], ["Si", 0.3, 0.1, 0.2789], ["Si", 0.2, 0.4, 0.2789], ["Si", 0.5, 0.5, 0.2789], ["Si", 0.4, 0.8, 0.2789], ["Si", 0.7, 0.9, 0.2789], ["Si", 0.6, 0.2, 0.2789], ["Si", 0.9, 0.3, 0.2789], ["Si", 0.8, 0.6, 0.2789], ["Si", 0.1, 0.7, 0.2789], ["C", 0.25, 0.25, 0.2441], ["C", 0.35, 0.95, 0.2441], ["C", 0.45, 0.65, 0.2441], ["C", 0.55, 0.35, 0.2441], ["C", 0.65, 0.05, 0.2441], ["C", 0.75, 0.75, 0.2441], ["C", 0.85, 0.45, 0.2441], ["C", 0.95, 0.15, 0.2441], ["C", 0.05, 0.85, 0.2441], ["C", 0.15, 0.55, 0.2441], ["Si", 0.1, 0.2, 0.2092], ["Si", 0.2, 0.9, 0.2092], ["Si", 0.3, 0.6, 0.2092], ["Si", 0.4, 0.3, 0.2092], ["Si", 0.5, 1.0, 0.2092], ["Si", 0.6, 0.7, 0.2092], ["Si", 0.7, 0.4, 0.2092], ["Si", 0.8, 0.1, 0.2092], ["Si", 0.9, 0.8, 0.2092], ["Si", 1.0, 0.5, 0.2092], ["C", 0.15, 0.05, 0.1743], ["C", 0.45, 0.15, 0.1743], ["C", 0.35, 0.45, 0.1743], ["C", 0.65, 0.55, 0.1743], ["C", 0.55, 0.85, 0.1743], ["C", 0.85, 0.95, 0.1743], ["C", 0.75, 0.25, 0.1743], ["C", 0.05, 0.35, 0.1743], ["C", 0.95, 0.65, 0.1743], ["C", 0.25, 0.75, 0.1743], ["Si", 0.0, 0.0, 0.1395], ["Si", 0.3, 0.1, 0.1395], ["Si", 0.2, 0.4, 0.1395], ["Si", 0.5, 0.5, 0.1395], ["Si", 0.4, 0.8, 0.1395], ["Si", 0.7, 0.9, 0.1395], ["Si", 0.6, 0.2, 0.1395], ["Si", 0.9, 0.3, 0.1395], ["Si", 0.8, 0.6, 0.1395], ["Si", 0.1, 0.7, 0.1395], ["C", 0.25, 0.25, 0.1046], ["C", 0.35, 0.95, 0.1046], ["C", 0.45, 0.65, 0.1046], ["C", 0.55, 0.35, 0.1046], ["C", 0.65, 0.05, 0.1046], ["C", 0.75, 0.75, 0.1046], ["C", 0.85, 0.45, 0.1046], ["C", 0.95, 0.15, 0.1046], ["C", 0.05, 0.85, 0.1046], ["C", 0.15, 0.55, 0.1046], ["Si", 0.099, 0.1979, 0.0693], ["Si", 0.2014, 0.8981, 0.0703], ["Si", 0.2999, 0.5995, 0.0698], ["Si", 0.3994, 0.3013, 0.0699], ["Si", 0.4978, 0.0029, 0.0705], ["Si", 0.6002, 0.7028, 0.0693], ["Si", 0.7034, 0.4028, 0.0684], ["Si", 0.8003, 0.1006, 0.0709], ["Si", 0.8991, 0.7998, 0.0705], ["Si", 0.9957, 0.498, 0.0681], ["C", 0.1518, 0.0457, 0.0357], ["C", 0.4481, 0.1523, 0.0354], ["C", 0.3492, 0.4503, 0.0349], ["C", 0.6549, 0.5559, 0.0316], ["C", 0.5464, 0.8554, 0.036], ["C", 0.8497, 0.9507, 0.0369], ["C", 0.751, 0.2483, 0.0351], ["C", 0.0431, 0.3448, 0.0317], ["C", 0.9462, 0.6515, 0.0338], ["C", 0.2503, 0.7485, 0.0352], ["Si", 0.0051, 0.9825, 0.0031], ["Si", 0.2995, 0.0991, 0.0015], ["Si", 0.1996, 0.3964, 0.0008], ["Si", 0.4984, 0.5043, 0.0009], ["Si", 0.3991, 0.8023, 0.0014], ["Si", 0.6928, 0.9205, 0.0038], ["Si", 0.5964, 0.2075, 0.0021], ["Si", 0.9005, 0.2622, 0.9976], ["Si", 0.7938, 0.6405, 0.9966], ["Si", 0.1019, 0.6941, 0.0016], ["O", 0.5407, 0.851, 0.444], ["Si", 0.7992, 0.2923, 0.9041], ["O", 0.7695, 0.4462, 0.8857], ["O", 0.4546, 0.1423, 0.4405], ["Si", 0.2134, 0.9485, 0.8566], ["O", 0.8295, 0.322, 0.9541], ["O", 0.1506, 0.5463, 0.9778], ["Si", 0.5111, 0.1624, 0.5957], ["O", 0.2134, 0.3662, 0.8025], ["O", 0.8653, 0.9569, 0.5326], ["O", 0.9635, 0.8628, 0.6753], ["O", 0.377, 0.4603, 0.6852], ["Si", 0.0884, 0.9628, 0.6872], ["O", 0.6604, 0.5605, 0.4412], ["O", 0.7351, 0.7862, 0.9764], ["O", 0.512, 0.4118, 0.7574], ["O", 0.4965, 0.2079, 0.5457], ["Si", 0.7065, 0.6993, 0.8287], ["O", 0.2857, 0.5709, 0.7554], ["O", 0.0479, 0.3522, 0.4403], ["O", 0.7222, 0.7964, 0.6437], ["O", 0.9597, 0.1182, 0.9762], ["Si", 0.3373, 0.9077, 0.6277], ["Si", 0.9649, 0.1131, 0.8481], ["O", 0.4439, 0.8065, 0.6541], ["O", 0.7802, 0.4264, 0.7467], ["O", 0.5168, 0.6632, 0.731], ["Si", 0.0236, 0.2427, 0.657], ["O", 0.3123, 0.6402, 0.5331], ["O", 0.6718, 0.1137, 0.602], ["O", 0.9511, 0.6414, 0.439], ["Si", 0.4232, 0.5234, 0.7307], ["O", 0.0301, 0.1173, 0.6908], ["O", 0.6878, 0.7903, 0.7842], ["O", 0.9581, 0.6928, 0.6119], ["Si", 0.5738, 0.7351, 0.629], ["O", 0.9473, 0.188, 0.6132], ["O", 0.8499, 0.5897, 0.9498], ["O", 0.3017, 0.3797, 0.5299], ["O", 0.4488, 0.6535, 0.9772], ["Si", 0.3236, 0.3827, 0.6424], ["O", 0.3495, 0.9508, 0.9777], ["O", 0.2268, 0.9072, 0.8055], ["O", 0.9371, 0.2387, 0.8813], ["O", 0.2695, 0.8278, 0.5873], ["O", 0.0763, 0.6033, 0.8075], ["Si", 0.6662, 0.4909, 0.5882], ["Si", 0.282, 0.9668, 0.761], ["O", 0.9218, 0.3577, 0.676], ["Si", 0.6586, 0.4105, 0.782], ["O", 0.2763, 0.1341, 0.7628], ["Si", 0.8711, 0.5653, 0.9002], ["Si", 0.8197, 0.0894, 0.5041], ["O", 0.2501, 0.2475, 0.9773], ["O", 0.8696, 0.615, 0.6904], ["O", 0.2935, 0.4995, 0.6064], ["O", 0.6704, 0.5436, 0.8143], ["Si", 0.9012, 0.4687, 0.7136], ["O", 0.0749, 0.5162, 0.558], ["Si", 0.8011, 0.2136, 0.5897], ["Si", 0.3818, 0.7744, 0.5534], ["O", 0.0382, 0.1691, 0.8049], ["Si", 0.5693, 0.9021, 0.4956], ["O", 0.8153, 0.0542, 0.8339], ["Si", 0.2041, 0.1998, 0.8058], ["Si", 0.2419, 0.508, 0.5569], ["O", 0.1789, 0.3003, 0.6491], ["Si", 0.0566, 0.6639, 0.8541], ["O", 0.0575, 0.0013, 0.872], ["O", 0.5472, 0.3545, 0.9776], ["O", 0.7387, 0.3562, 0.6066], ["O", 0.8125, 0.8611, 0.4546], ["O", 0.1503, 0.7811, 0.8699], ["O", 0.3296, 0.4575, 0.4398], ["O", 0.8623, 0.6844, 0.857], ["O", 0.1763, 0.058, 0.4428], ["O", 0.5277, 0.3798, 0.4759], ["O", 0.0332, 0.547, 0.8906], ["Si", 0.8307, 0.8184, 0.5063], ["O", 0.3632, 0.9051, 0.8808], ["O", 0.5457, 0.4663, 0.5544], ["O", 0.6035, 0.5703, 0.63], ["O", 0.6632, 0.2657, 0.8078], ["O", 0.447, 0.2818, 0.6265], ["O", 0.0518, 0.8399, 0.9772], ["O", 0.6698, 0.784, 0.5145], ["O", 0.6554, 0.0462, 0.4919], ["Si", 0.1548, 0.4965, 0.7763], ["O", 0.4388, 0.918, 0.7472], ["O", 0.4488, 0.7644, 0.812], ["O", 0.9339, 0.0832, 0.466], ["O", 0.0453, 0.465, 0.7392], ["O", 0.9477, 0.7157, 0.5223], ["O", 0.5531, 0.0179, 0.8341], ["O", 0.2426, 0.7494, 0.4411], ["O", 0.2101, 0.9702, 0.6524], ["O", 0.2642, 0.1239, 0.8476], ["O", 0.4201, 0.8884, 0.5165], ["Si", 0.67, 0.1336, 0.8401], ["O", 0.8233, 0.2163, 0.5374], ["Si", 0.4926, 0.8701, 0.8514], ["Si", 0.9468, 0.6201, 0.5652], ["Si", 0.5242, 0.7866, 0.766], ["O", 0.1657, 0.9078, 0.729], ["O", 0.6716, 0.1966, 0.8893], ["O", 0.525, 0.7561, 0.5796], ["O", 0.4257, 0.0279, 0.6065], ["Si", 0.8765, 0.7387, 0.6553], ["O", 0.6465, 0.0622, 0.9777], ["Si", 0.4681, 0.357, 0.5232], ["O", 0.6239, 0.7751, 0.868], ["O", 0.7918, 0.5636, 0.5633], ["O", 0.7543, 0.2539, 0.4415]]}, "definitions": "The barrier for holes is the channel's valence edge less the insulator's, and that for electrons is the insulator's conduction edge less the channel's. By our own rule, the glass's valence edge passes over one filled level for every 20 anions, which in oxides usually puts it 0.2 to 0.7 eV under the highest, and with nitrogen can put it further. Its conduction edge passes over up to as many empty levels that are spread over fewer than ten atoms.", "run_times": ["r²SCAN and HSE06 on the channel's crystal in our DFT code (8 atoms): 9 s on 16 vCPUs (AMD EPYC).", "melt, quench and vibrations of the glass with PET-MAD, 6 runs (117 atoms): 2,438 to 2,602 s each on 4 vCPUs (AMD EPYC).", "r²SCAN relaxation of the glass in our DFT code, 6 runs (117 atoms): 114 to 294 s each on 16 vCPUs (AMD EPYC, Intel Xeon).", "levels of the glass in our DFT code, once with HSE06 and twice with dielectric-dependent PBE0, 6 runs (117 atoms): 205 to 374 s each on 16 vCPUs (AMD EPYC, Intel Xeon).", "melt and quench of the insulator on the channel with PET-MAD, 10 runs (243 atoms): 647 to 1,453 s each on 16 vCPUs (AMD EPYC, Intel Xeon).", "r²SCAN relaxation of the stack in our DFT code, 10 runs (243 atoms): 64 to 118 s each on 16 vCPUs (AMD EPYC, Intel Xeon)."]}